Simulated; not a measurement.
{"formula": "Rb3La2PaSe6", "space_group": "C2/m", "property": "electric field gradients and quadrupole couplings", "method": {"name": "r²SCAN+rVV10", "program": "dft", "known_error": "In our tests on 74 crystals, none a known magnet or with a U, 83 quadrupole couplings lay typically 10% from the measured ones, but small ones can be far off, and in four salts with nearly degenerate d orbitals Fe's Mössbauer splittings were mostly 1.6 to 3 times too large."}, "notes": ["The gradients are for atoms at rest. Vzz is the tensor's principal value of largest size. A coupling is the size of eQVzz/h, for the isotope's tabulated quadrupole moment Q (Stone, IAEA, INDC(NDS)-0833, 2021). A site's number counts its element's sites in the structure's order.", "Spin–orbit coupling is left out, which can move the gradients at and beside Pa. In our tests it moved some heavy elements' by next to nothing, and Bi's in Bi₂Se₃ by over half.", "The gradients are those of the magnetic state, whose order, uneven filling of the orbitals or slight distortion can give a site a gradient or an asymmetry that the structure's symmetry forbids. Where it makes a site's atoms differ, the largest is given. An NQR line leaves out the hyperfine field of that order, which would split it.", "The remaining notes are on the crystal's structure and ground state.", "Few compounds of Pa have been made, so a missing competing phase is likelier than usual.", "A partly filled 5f shell has several states in r²SCAN, and a calculation can end in one that is up to 0.1 eV per atom above the lowest, with another gap and another ranking of the magnetic orders.", "r²SCAN puts the filled 5f levels of protactinium too high and the empty ones too low, which can close a gap.", "r²SCAN+rVV10 can give a metal moments that are too large, or that the real one lacks, and can choose the wrong order."], "caution": "Some of these results are doubtful; see the notes after them.", "structure": {"cell": {"a": 7.578, "b": 13.139, "c": 8.296, "beta": 107.74}, "sites": [["Rb", "2a", 0, 0, 0], ["Rb", "4g", 0, 0.3305, 0], ["La", "4h", 0, 0.1651, 0.5], ["Pa", "2d", 0, 0.5, 0.5], ["Se", "4i", 0.2466, 0, 0.7068], ["Se", "8j", 0.2293, 0.3377, 0.7045]], "relaxed_in": "r²SCAN+rVV10", "starting_structure": "a calculated one from the Alexandria database"}, "values": {"sites": {"Rb1": {"Vzz_1e21_V_per_m2": -4.21, "asymmetry": 0.01, "isotope": "87Rb", "quadrupole_coupling_size_MHz": 13.6, "highest_NQR_line_MHz": 6.79}, "Rb2": {"Vzz_1e21_V_per_m2": -4.11, "asymmetry": 0.04, "isotope": "87Rb", "quadrupole_coupling_size_MHz": 13.3, "highest_NQR_line_MHz": 6.63}, "La": {"Vzz_1e21_V_per_m2": 4.14, "asymmetry": 0.03, "Vzz_axis": "at 56° to its shortest bond (to Se)", "isotope": "139La", "quadrupole_coupling_size_MHz": 20.6, "highest_NQR_line_MHz": 4.42}, "Pa": {"Vzz_1e21_V_per_m2": null}, "Se1": {"Vzz_1e21_V_per_m2": 0.29, "asymmetry": 0.65}, "Se2": {"Vzz_1e21_V_per_m2": 0.54, "asymmetry": 0.95}}}, "ground_state": {"method": "r²SCAN+rVV10", "program": "dft", "energy_above_hull_meV_per_atom": 24, "magnetic_order": "antiferromagnetic"}, "notes_on_the_results": {"notes": ["In 10²¹ V/m², Vzz comes out as +8.59 (asymmetry 0.35) at Pa. That isn't given as a value, since the f shell may be partly filled, and this calculation can't be relied on for which of its orbitals are filled.", "At Rb1, Rb2, Se1 and Se2, a coarser mesh of k-points may change the gradient by up to a quarter, or by 0.04 × 10²¹ V/m² where it is small.", "Where the asymmetry is near 1, Vzz's sign and axis say little.", "The remaining notes are on the crystal's structure and ground state.", "The ground state's moments on protactinium are the spins alone, without the orbital moments that spin–orbit coupling brings. The real moments on protactinium, and their order, may be quite different, or they may vanish."]}, "run_times": {"this_property": ["r²SCAN+rVV10 single point with electric field gradients, 2 runs (24 atoms, spin-polarised): 4.1 min (147 k-points) and 7.2 min (300 k-points) on 16 vCPUs (AMD EPYC)."]}}